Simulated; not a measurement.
{"fragment": "Cl", "formula": "Cl", "covered_by": "SiCl*, 6 in the cell, or 5.7 a nm²", "face": "δ-Ni₂Si(100)", "about": "Part of a network of reactions for the thermal atomic layer deposition of Ni2Si on itself. The slab was cut from the crystal at rev-vdW-DF2's lattice (a = 5.016, b = 3.715, c = 7.040 Å), and is 6.9 Å thick, with its lowest 44% of atoms held and Ni outermost. In rev-vdW-DF2 it had the lowest surface energy, by only 1 to 3%, of 57 endings of 9 low-index faces that aren't polar, each in its smallest cell, at chemical potentials midway between those of the film's equilibria with its two neighbouring solids. In rev-vdW-DF2's tests of this slab with Cl, CO and an adatom, a finer k-mesh than the energies' moved an energy of adsorption by up to 0.007 eV (0.5%), a wider cell (where the site was the same) by 0.009 eV (0.7%), and more held layers by 0.07 eV (5.0%), where the percentages are of those energies' mean size. The film is taken to be this form of the crystal, though it may grow in another, or be amorphous.", "method": "Plane-wave PAW DFT in our DFT code. rev-vdW-DF2 made the structures and vibrations, from starts that learned potentials proposed, and r²SCAN+rVV10, optB88-vdW and RPBE are single points on those structures. optB88-vdW is close kin to rev-vdW-DF2, so their agreement shows little. RPBE has no dispersion, so it binds large fragments too weakly, to the slab and to each other. A star marks what is adsorbed. Energies are electronic, with no zero-point energy unless they say so. PET-MAD ran with D3 dispersion. The slab is Ni48Si24, with its lowest 32 atoms held, in a cell of 1.05 nm² by 22.5 Å, with a dipole correction. Its k-mesh is 2×2 shifted for structures and 3×3 for energies, which are extrapolated from a Gaussian smearing of 0.2 eV. Each energy had a search for lower electronic states. rev-vdW-DF2's also tested for a magnet, and the other methods have spin only where it found one. In a bond or a structure the slab's atoms are marked (s) and the layer's (l), and z is from the slab's highest atom under the layer alone. Atoms count as bonded within 1.22 times the sum of their covalent radii plus 0.1 Å, and hollows of different stacking aren't told apart. Wavenumbers are with the slab held still, so by the reduced mass the stretch of a bond to one of its atoms is too low, by up to about half where that atom is much the lighter. The layer is held still too, so the stretch of a heavy atom's bond to one of its light atoms can be several times too low. The layer's copies are spectators, and whatever the equation names is added to them. Every structure has that same count, which stay whole on the slab but are arranged anew, and its energy is taken against the layer alone, as its own search arranged it, which needn't be the lowest way. What is added can squeeze the spectators into the rest of a small cell, which can cost more than on a wide face at this coverage. Only a metal atom that is added, bare or in a complex, may bond to spectators, and not if one of its ligands is their like. Any other bond to one counts as another species, and so as another step. Whether such a layer would form, or last at a process's temperature, isn't tested here.", "the_layer_alone_in_rev-vdW-DF2": {"copies_by_their_bonds": {"Si to 3 Ni and 1 Si": 3, "Si to 2 Ni": 2, "Si to 3 Ni": 1}, "contacts_of_bonding_length_between_copies": {"Si–Si": 3}}, "known_errors": ["Against 9 binding energies of H, O and small molecules on Ru, Rh and Ir, derived from measurements, the mean absolute error was 0.33 eV (29% of the mean size) in rev-vdW-DF2, 0.49 (43%) in r²SCAN+rVV10, 0.33 (29%) in optB88-vdW and 0.29 (25%) in RPBE. In rev-vdW-DF2, all of them were too strong. RPBE's error is mostly that of NH₃ and two alkanes, which it binds too weakly or not at all. In rev-vdW-DF2, 7 differences between them of over 0.2 eV (0.61 on average) were 25% off, and 100% had the right sign. So rev-vdW-DF2 missed our pass mark (0.2 eV and 25%, with differences under 50% off and 85% right in sign). Trends between faces are barely tested. No measured case had a halogen, a precursor or a large ligand, or was on Mo or a compound.", "That check is of clean faces. Among spectators only two values were checked, water's binding among O on Ru and CO's barrier to burning among O on Rh (with 0.44 of a layer, against the measured 0.5), and the mean absolute error was 0.18 eV (20% of the mean size) in rev-vdW-DF2, 0.33 (37%) in r²SCAN+rVV10, 0.18 (21%) in optB88-vdW and 0.27 (30%) in RPBE. These are too few for a pass.", "A lower arrangement may exist. A fragment that is no step's reactant has seldom had such a start.", "Of 161 random states and tops on covered faces, a search twice as long from another seed found one lower by over 0.1 eV for 29 (18%), by 1.12 eV at most, and only a higher one for 25. It found one for 1 of the 2 that had none.", "In 14 random cases with no spin in the narrower cells, VASP's r²SCAN+rVV10 gave the saddles' heights over their two ends within 0.008 eV of this program's on average (1.0% of their mean size), and 0.04 eV at worst."], "search": "The learned potential PET-MAD relaxed 64 starts, and then 32 changes to the lowest. Some were set aside, as it bonded to a spectator (12 starts); a spectator broke up (1 start). Another learned potential relaxed the lowest again. DFT relaxed 4 of the proposed structures.", "reaction": "Cl(g) → Cl*", "its_energy_eV": {"covered": {"rev-vdW-DF2": -3.07, "r²SCAN+rVV10": -2.99, "optB88-vdW": -3.15, "RPBE": -2.73, "range": "0.42 eV, 14% of their mean size (0.16 eV without RPBE)", "signs": "agree"}, "clean": {"rev-vdW-DF2": -3.56, "r²SCAN+rVV10": -3.69, "optB88-vdW": -3.51, "RPBE": -3.08}}, "rise_from_the_clean_face_eV": {"rev-vdW-DF2": 0.5, "r²SCAN+rVV10": 0.7, "optB88-vdW": 0.35, "RPBE": 0.35, "range": "0.35 eV, 74% of their mean size (0.35 eV without RPBE)", "signs": "agree"}, "in_rev-vdW-DF2": {"bonded": "Cl to 1 Ni and 1 Si", "bonded_on_the_clean_face": "Cl to 2 Ni", "bonds_to_the_slab_Å": {"Cl1–Ni(s)": [2.27], "Cl1–Si(s)": [2.3]}, "bader_charge_e": -0.58, "work_function_eV": {"the_layer_alone": 5.45, "with_it": 5.55}, "wavenumbers_cm-1": "74 145 246", "to_the_nearest_spectators_Å": ["Cl1–Si(l) 3.48", "Cl1–Si(l) 3.81", "Cl1–Si(l) 4.53"], "structure_Å": "Cl1 0.00 0.00 1.49; Si(s) -0.49 -0.52 -0.70; Ni(s) 1.10 1.27 -0.04; Si(l) 1.79 2.99 1.36; Si(l) -3.05 -2.28 1.32; Si(l) -0.01 4.52 1.36"}, "run_times": ["a search for a fragment's layers with the learned potential PET-MAD (100 atoms): 3,895 s on 16 vCPUs (AMD EPYC).", "anneals by molecular dynamics, and relaxations with a learned potential, and not DFT (84 atoms): 102 s on one shared H100.", "relaxations with a learned potential, and not DFT, 2 runs (84 to 85 atoms): 1 s each on one shared H100.", "rev-vdW-DF2 relaxation of a slab in our DFT code, 9 runs (84 to 85 atoms): 63 to 323 s each on 16 vCPUs (AMD EPYC, Intel Xeon).", "rev-vdW-DF2 single point on a slab in our DFT code, with a search for lower electronic states, 4 runs (84 to 85 atoms): 60 to 655 s each on 16 vCPUs (AMD EPYC, Intel Xeon).", "a search for a fragment's poses with the learned potential PET-MAD (73 atoms): 44 s on 16 vCPUs (AMD EPYC).", "a search for a fragment's poses among spectators with the learned potential PET-MAD (85 atoms): 274 s on 16 vCPUs (AMD EPYC).", "r²SCAN+rVV10 single point on a slab in our DFT code, with a search for lower electronic states, 2 runs (84 to 85 atoms): 262 to 264 s each on 16 vCPUs (Intel Xeon).", "optB88-vdW single point on a slab in our DFT code, with a search for lower electronic states, 2 runs (84 to 85 atoms): 88 s each on 16 vCPUs (Intel Xeon).", "RPBE single point on a slab in our DFT code, with a search for lower electronic states, 2 runs (84 to 85 atoms): 79 to 83 s each on 16 vCPUs (Intel Xeon).", "rev-vdW-DF2 force constants of an adsorbate by finite differences in our DFT code (85 atoms): 129 s on 16 vCPUs (Intel Xeon)."]}